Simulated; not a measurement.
{"formula": "C22H12MnO8", "space_group": "P-1", "property": "electronic permittivity and Born charges", "method": {"name": "HSE06 perturbation theory, with the ions held, on the structure from r²SCAN+rVV10, in its magnetic order", "program": "dft", "known_error": "In our tests of HSE06 on 15 magnetic insulators, beside four in which it gave no value or didn't finish, the electronic permittivity was typically 6% from the measured one, and no crystal's mean error was much over 10%, except in two compounds of Eu, whose values were 20 and 51% too high, but no tested crystal was molecular or hydrogen-bonded."}, "notes": ["The indices and the reflectance, at normal incidence, hold well below the gap and above the vibrations, and the polarisability is by Clausius and Mossotti's relation. A single permittivity is a mean over directions, and the single index and the reflectance follow from the mean electronic permittivity. The principal indices are listed lowest first, and the birefringence is their spread.", "Tensors have x along a and y in the plane of a and b, and a Born tensor is that of the atom at its site's listed position, with a row for each direction of the field. An element's sites are numbered in the structure's order.", "The structure's stability wasn't tested in HSE06.", "The remaining notes are on the crystal's structure and ground state.", "Without a U, the gap in r²SCAN+rVV10 of a compound with moments on an open d shell can be several times too narrow.", "r²SCAN+rVV10 can choose the wrong magnetic order, or give one to a crystal that really has none."], "caution": "The crystal's structure or ground state is in some doubt; see the notes after the results.", "structure": {"cell": {"a": 4.599, "b": 9.6, "c": 9.86, "alpha": 76.11, "beta": 80.51, "gamma": 79.32}, "sites": [["Mn", "1a", 0, 0, 0], ["H", "2i", 0.0697, 0.8255, 0.7488], ["H", "2i", 0.1698, 0.6371, 0.3081], ["H", "2i", 0.2987, 0.5943, 0.8848], ["H", "2i", 0.319, 0.2012, 0.6223], ["H", "2i", 0.4038, 0.4039, 0.4457], ["H", "2i", 0.4856, 0.2357, 1.0117], ["C", "2i", 0.0105, 0.7254, 0.7373], ["C", "2i", 0.0749, 0.4643, 0.7983], ["C", "2i", 0.1183, 0.5347, 0.2975], ["C", "2i", 0.1432, 0.5952, 0.813], ["C", "2i", 0.1985, 0.3259, 0.8856], ["C", "2i", 0.1925, 0.2718, 0.355], ["C", "2i", 0.2475, 0.4042, 0.3744], ["C", "2i", 0.3493, 0.1328, 0.4278], ["C", "2i", 0.4042, 0.1144, 0.5667], ["C", "2i", 0.4269, 0.0273, 0.2086], ["C", "2i", 0.4496, 0.0151, 0.3614], ["O", "2i", 0.1009, 0.2119, 0.8951], ["O", "2i", 0.2387, 0.9661, 0.1776], ["O", "2i", 0.3882, 0.9015, 0.8801], ["O", "2i", 0.4171, 0.3337, 0.9519]], "relaxed_in": "r²SCAN+rVV10", "starting_structure": "a measured one from the Crystallography Open Database"}, "values": {"electronic_permittivity": 3.27, "refractive_index": 1.81, "principal_refractive_indices": [1.548, 1.757, 2.079], "birefringence": 0.531, "reflectance_below_the_gap": 0.083, "electronic_polarisability_Å3_per_formula_unit": 42.3, "electronic_permittivity_tensor": [[2.88, -0.25, 0.59], [-0.25, 3.74, -0.59], [0.59, -0.59, 3.18]], "born_charges_e": [{"site": "Mn", "mean": 2.92, "tensor": [[2.82, -0.16, 0.26], [0.49, 3.09, -0.1], [-0.19, -0.06, 2.86]]}, {"site": "H1", "mean": 0.17, "tensor": [[0.24, 0, 0], [-0.01, 0.09, 0.04], [-0.03, 0.05, 0.18]]}, {"site": "H2", "mean": 0.11, "tensor": [[0.12, -0.06, -0.05], [-0.09, 0.05, 0.02], [-0.04, -0.03, 0.16]]}, {"site": "H3", "mean": 0.13, "tensor": [[0.12, 0.02, -0.02], [0.01, 0.12, -0.01], [-0.06, 0, 0.16]]}, {"site": "H4", "mean": 0.09, "tensor": [[0.14, 0.03, -0.01], [0.02, 0.02, -0.03], [-0.02, -0.03, 0.12]]}, {"site": "H5", "mean": 0.07, "tensor": [[0.02, -0.02, -0.15], [-0.03, 0.13, 0.01], [-0.15, 0.02, 0.06]]}, {"site": "H6", "mean": 0.93, "tensor": [[0.52, -0.44, 0.37], [-0.34, 1.09, -0.64], [0.35, -0.85, 1.18]]}, {"site": "C1", "mean": -0.34, "tensor": [[-0.39, 0.24, -0.19], [0.3, -0.26, 0.17], [-0.22, 0.13, -0.36]]}, {"site": "C2", "mean": -0.63, "tensor": [[-0.29, 0.44, -0.26], [0.43, -1.06, 0.67], [-0.27, 0.68, -0.52]]}, {"site": "C3", "mean": 0.1, "tensor": [[0.03, 0.07, 0.1], [-0.2, 0.19, -0.33], [0.23, -0.02, 0.07]]}, {"site": "C4", "mean": 0.13, "tensor": [[0.09, -0.3, 0.1], [0.06, 0.29, -0.05], [0.03, -0.34, 0.01]]}, {"site": "C5", "mean": 2.39, "tensor": [[2.18, 0.07, 1.16], [0.21, 3.21, -1.11], [1.14, -1.12, 1.77]]}, {"site": "C6", "mean": 0.37, "tensor": [[0.26, -0.15, 0.26], [-0.27, 0.64, -0.29], [0.24, -0.28, 0.2]]}, {"site": "C7", "mean": -0.27, "tensor": [[-0.03, 0.07, 0.08], [0.14, -0.64, 0.16], [0.06, 0.21, -0.13]]}, {"site": "C8", "mean": 0.01, "tensor": [[0.04, -0.02, -0.02], [-0.04, 0.04, -0.02], [0.1, 0.09, -0.04]]}, {"site": "C9", "mean": -0.12, "tensor": [[-0.09, -0.01, -0.08], [-0.14, -0.05, 0.15], [-0.05, 0.07, -0.24]]}, {"site": "C10", "mean": 1.96, "tensor": [[2.24, 1.19, -0.21], [1.06, 1.21, -0.05], [-0.28, -0.11, 2.42]]}, {"site": "C11", "mean": -0.12, "tensor": [[-0.18, -0.08, -0.03], [0.09, -0.02, 0.03], [-0.16, -0.07, -0.16]]}, {"site": "O1", "mean": -1.65, "tensor": [[-1.07, -0.43, -0.09], [-0.74, -2.86, 0.61], [0.03, 0.7, -1.01]]}, {"site": "O2", "mean": -1.53, "tensor": [[-1.94, -0.67, -0.67], [-0.68, -1.2, -0.39], [-0.3, -0.15, -1.44]]}, {"site": "O3", "mean": -1.82, "tensor": [[-1.72, -0.08, 0.58], [-0.22, -1.41, 0.54], [0.51, 0.49, -2.33]]}, {"site": "O4", "mean": -1.46, "tensor": [[-1.71, 0.23, -1.01], [0.2, -1.1, 0.59], [-1.01, 0.6, -1.55]]}]}, "ground_state": {"method": "r²SCAN+rVV10", "program": "dft", "energy_above_hull_meV_per_atom": 188, "magnetic_order": "antiferromagnetic"}, "notes_on_the_results": {"notes": ["The remaining notes are on the crystal's structure and ground state.", "Its volume ends 9% smaller than in the measured structure from which it began."]}, "run_times": {"this_property": ["HSE06 single point (86 atoms, 8 k-points, spin-polarised): 1.9 min on 16 vCPUs (Intel Xeon).", "HSE06 DFPT permittivity and Born charges with their ground state (86 atoms, 8 k-points, further k-points of its own for the field's response, spin-polarised): 17 min on 32 vCPUs (AMD EPYC).", "Together these used 9.6 vCPU-hours."]}}